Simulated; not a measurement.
{"formula": "Hf8C5N3", "space_group": "R-3m", "property": "surface energy and work function", "of": {"face": "(1 0 -1 1)", "terminations": ["half a plane of Hf, with C3N at 1.32 Å beneath it as cut", "half a plane of Hf, with C2N2 at 1.33 Å beneath it as cut"]}, "method": {"name": "r²SCAN on a slab", "program": "dft", "known_error": "In our r²SCAN tests, work functions were 0.2 eV too low on average and up to 0.7 (37 faces of 16 crystals), and five elements' mean surface energies within 21% of measurement; compounds' are untested."}, "notes": ["The surface stress is rough: in our test on one face of a metal, it went from 0.8 to 1.9 N/m with the mesh and the thickness.", "The cut leaves half of one plane on each side, and a face that ends in a whole plane can have very different values.", "The cut breaks 54.6 Hf–Hf (3.22 to 3.29 Å), 16.4 Hf–C (2.29 to 2.30 Å) and 16.4 Hf–N (2.31 Å) bonds per nm², for the two new faces together.", "The slab's two sides differ, so its energy and stress are their means, and any pair of numbers is in the order of the terminations.", "The slab is bare and stoichiometric. A learned potential (PET-OMat) chose its cut and starting positions, from which r²SCAN relaxed it, with its middle held. A reconstruction may have been missed, and no other thickness was tried.", "The values leave out spin–orbit coupling."], "values": {"mean_surface_energy_J_per_m2": 3.63, "work_function_eV": [3.5, 3.71], "mean_tensile_surface_stress_averaged_over_directions_N_per_m": 0.0, "outer_atoms_move_out_from_slab_middle_A": [{"Hf": -0.23}, {"Hf": -0.25}]}, "structure": {"cell": {"a": 6.505, "c": 15.935}, "sites": [["Hf", "6c", 0, 0, 0.2484], ["Hf", "18h", 0.166, 0.834, 0.084], ["C", "3a", 0, 0, 0], ["C", "3b", 0, 0, 0.5], ["C", "9d", 0.5, 0, 0.5], ["N", "9e", 0.5, 0, 0]], "relaxed_in": "r²SCAN", "starting_structure": "a guess, made by putting other elements into another crystal's structure, and relaxing or resizing it with learned potentials", "slab": {"atoms": 32, "thickness_A": 10.6, "surface_cell": {"a": 6.51, "b": 6.51, "gamma": 120.0}}}, "ground_state": {"method": "r²SCAN", "program": "dft", "energy_above_hull_meV_per_atom": 5, "magnetic_order": "none"}, "run_times": {"this_property": ["The learned potential PET-OMat, first guess at the structure, which DFT may not use (16 atoms): 7 s on 4 vCPUs (AMD EPYC).", "The learned potential PET-OMat, screening and relaxations of candidate slabs, 3 runs (at most 112 atoms): from 31 s (1 face) to 82 s (12 faces) on 16 vCPUs, summing to 2.4 min.", "r²SCAN relaxation in a fixed cell, 4 runs (36 k-points, cell with vacuum, 5 steps): from 73 s (32 atoms) to 2.0 min (48 atoms) on 16 vCPUs (Intel Xeon), summing to 5.8 min.", "r²SCAN single point, 7 runs: from 28 s (16 atoms, 1,053 k-points) to 3.0 min (48 atoms, 81 k-points, cell with vacuum) on 16 vCPUs (Intel Xeon), summing to 12 min.", "Together these used 5.3 vCPU-hours.", "These runs were for 4 cuts of its faces together."]}}